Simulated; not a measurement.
{"formula": "Li2NpSnBr8", "space_group": "P-1", "property": "refractive index and optical absorption", "method": {"name": "r²SCAN+rVV10 by independent particles, moved to HSE06's gap, without excitons, local fields, phonons or spin–orbit coupling", "program": "dft", "known_error": "We have no test on magnets, and in our tests on 54 other crystals with direct gaps over 1.2 eV, it missed the refractive index measured below the gap by 3% on average."}, "notes": ["In a magnet one shift for all transitions is crude, and those within an ion's own shell, which colour many such crystals, are missing. With Np, spin–orbit coupling could lower the edge by anything from almost nothing to about 1.2 eV, and no value from this spectrum is corrected for that. If p, d or f levels of Np form a band edge, spin–orbit coupling mixes them, which can brighten a weak or forbidden transition, though not one that parity forbids, and can shrink the spread between polarisations. r²SCAN+rVV10 misplaces the f levels of Np, so the transitions from or to them are unreliable.", "Spin–orbit coupling, which is left out, splits a partly filled f shell, and may change the gap and this spectrum markedly.", "The onsets share the error of HSE06's gap. We have no test on such magnets, and in our tests on four magnetic dioxides of actinides HSE06 missed the measured gap by 0.3 eV on average.", "Coordinates of k are in the reciprocal axes of the conventional cell.", "The remaining notes are on the crystal's structure and ground state.", "A partly filled 5f shell has several states in r²SCAN, and a calculation can end in one that is up to 0.1 eV per atom above the lowest, with another gap and another ranking of the magnetic orders.", "The ground state's moments on neptunium are the spins alone, without the orbital moments that spin–orbit coupling brings. The real moments on neptunium, and their order, may be quite different, or they may vanish.", "r²SCAN puts the filled 5f levels of neptunium too high and the empty ones too low, so the real gap may be much wider than r²SCAN's, as it was by 1.5 to 2 eV in our tests of three dioxides.", "r²SCAN+rVV10 can choose the wrong magnetic order, or give one to a crystal that really has none."], "caution": "Some of these results are doubtful; see the notes after them.", "structure": {"cell": {"a": 6.749, "b": 6.845, "c": 8.657, "alpha": 72.19, "beta": 89.88, "gamma": 78.15}, "sites": [["Li", "2i", 0.4596, 0.3467, 0.6753], ["Np", "1a", 0, 0, 0], ["Sn", "1b", 0, 0, 0.5], ["Br", "2i", 0.0953, 0.2649, 0.7013], ["Br", "2i", 0.1226, 0.233, 0.1767], ["Br", "2i", 0.3802, 0.7517, 0.0404], ["Br", "2i", 0.4088, 0.739, 0.57]], "relaxed_in": "r²SCAN+rVV10", "starting_structure": "a calculated one from the Alexandria database"}, "values": {"refractive_index_at_long_wavelengths": 2.02, "electronic_permittivity": 4.08, "refractive_index_at_589_nm": 2.13, "refractive_index_at_589_nm_by_polarisation": {"at 27° from b": 2.01, "at 29° from a": 2.16, "at 5° from c": 2.24}, "birefringence_at_long_wavelengths": 0.138, "birefringence_at_589_nm": 0.226, "abbe_number": null, "onset_of_direct_absorption_at_1_per_μm_eV": 1.92, "onset_above_band_gap_eV": 0.13, "onset_of_direct_absorption_at_10_per_μm_eV": 4.16, "direct_absorption_at_589_nm_per_μm": 3.4, "efficiency_of_an_ideal_solar_cell_0.5_μm_thick_by_direct_absorption_percent": 18.2}, "ground_state": {"method": "r²SCAN+rVV10", "program": "dft", "energy_above_hull_meV_per_atom": 62, "magnetic_order": "ferromagnetic", "kind_of_order_is_decided_in_this_method": false}, "notes_on_the_results": {"notes": ["Every transition is moved up by 0.86 eV, which makes the least direct gap 1.80 eV, as in HSE06. That is also its band gap, to within 0.02 eV.", "The transition across r²SCAN+rVV10's least direct gap, at the zone-boundary point k = (0.5, 0, −0.5), is forbidden or nearly so: its Kane energy 2|p|²/m is under 0.01 eV. The first transition at that point whose mean Kane energy is 1 eV or more lies 2.36 eV higher.", "Some polarisation reaches 1 per μm at 1.89 eV, but from 2.43 to 2.64 eV none does, and only at 2.98 eV do they all. The first polarisation lies at 42° from c and the last at 22° from b, 85° apart. In between, the strongest absorption falls back to 0.08 per μm, at 2.51 eV.", "Up to 9 eV, the mean ε₂, smoothed by 0.1 eV, has 5 peaks, of which the lowest in energy and the most prominent are 0.68 at 2.2 eV, 3.0 at 4.8 eV, 6.1 at 5.5 eV and 4.5 at 6.8 eV.", "Light of 589 nm lies above the direct gap, so the index there is the real part of a complex one, which we haven't tested and which can change fast with the wavelength. The mean index doesn't rise from 656 nm to 486, where it is 2.19 and 2.10, so it has no Abbe number.", "Sunlight (AM1.5G) offers 20.1 mA/cm² above the band gap of 1.78 eV, of which a film 500 nm thick on a mirror, with no reflection at its front, absorbs 13.4. With only the radiative loss of a perfect absorber with that gap, a film's efficiency would be 18.2%.", "A weaker band lies below the main absorption, and the onset at 1 per μm may be either's.", "The remaining notes are on the crystal's structure and ground state.", "The magnetic order is undecided, since the lowest states are too close to rank with confidence."]}, "run_times": {"this_property": ["HSE06 single point with band energies, 2 runs (12 atoms, 18 k-points, bands at 7 k-points, spin-polarised): 3.2 to 4.5 min each on 16 vCPUs.", "PBEsol+U single point, 2 runs (12 atoms, 12 k-points, spin-polarised): 20 s to 2.1 min each on 4 vCPUs (Intel Xeon).", "PBEsol+U search for the lowest filling of the orbitals (12 atoms, 12 k-points, spin-polarised, light settings): 73 s on 4 vCPUs (Intel Xeon).", "r²SCAN+rVV10 single point with independent-particle optics, 2 runs (12 atoms, 120 k-points, spin-polarised): 2.1 min (1 k-point for the optics, 32 empty bands) and 15 min (77 empty bands, k·p interpolation between the k-points) on 16 vCPUs (Intel Xeon).", "Together these used 7.0 vCPU-hours."]}}